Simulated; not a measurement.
{"series": "A free film of a compound in the phase rutile (P4₂/mnm) with (110) faces, 6 layers of cations thick, in a 2×1 cell, at its crystal's own lattice, bare", "what_changes": "the compound", "about": "These values are gathered from the members' own records, and the series may have further members that aren't given here. A pair of members is compared in the methods that have both. The methods disagree on it if two put it in opposite orders, each by more than any stated margin, and it's otherwise too close to tell if one is within that margin. Signs are counted likewise. A percentage is null where the mean size is within the margin. Agreement between methods doesn't show that they're right.", "quantities": [{"quantity": "the mean surface energy of its two faces, in J/m²", "methods_and_checks": ["Single points, in VASP unless another code is named, on r²SCAN+rVV10 structures that the learned potential PET-MAD searched, at 0 K with static nuclei. One-shot HSE06 is HSE06's energy and levels on r²SCAN+rVV10's orbitals, without self-consistency. r²SCAN+rVV10's bare surface energies, as means over Wulff shapes, against 17 measured on oxides, nearly all by calorimetry on powders: 28% off on average (our mark is 25%), and 7 are too large in size; the changes between them are 79% off (mark 50%), and 37 of 49 go the right way. This missed our marks. The measurements disagree too: monoclinic ZrO2 has 3.45 J/m² by its heat of solution (Radha et al., 2009), and 1.93 by that of adsorbing water (Drazin and Castro, 2015). r²SCAN+rVV10's shifts of the outer atoms, against 18 from diffraction on TiO2, Al2O3, MgO and ZnO: 64% off on average (our mark is 40%), and 12 are too large in size; 16 of 18 have the right sign. This missed our marks. A search with twice the effort, from another seed, found a lower form, by over 0.02 J/m², in 0 of 40 bare films that keep their phase. The largest gain was 0.00 J/m², or 0% of their mean surface energy. The records give the forms so found, but a film with no such start may have missed as much."], "members": [{"member": "TiO2", "r²SCAN+rVV10": 0.87, "r²SCAN": 0.629, "PBEsol": 0.553, "LDA": 0.806, "one-shot HSE06": 0.495}, {"member": "SnO2", "r²SCAN+rVV10": 1.538, "r²SCAN": 1.326, "PBEsol": 1.157, "LDA": 1.361, "one-shot HSE06": 1.236}, {"member": "GeO2", "r²SCAN+rVV10": 1.452, "r²SCAN": 1.187, "PBEsol": 1.03, "LDA": 1.298, "one-shot HSE06": 1.049}], "agreement": {"margin": 0.02, "all methods": {"on_each_member's_sign": {"agree": 3, "disagree": 0}, "on_each_pair's_order": {"agree": 3, "disagree": 0}}, "r²SCAN against r²SCAN+rVV10": {"on_each_member's_sign": {"agree": 3, "disagree": 0}, "on_each_pair's_order": {"agree": 3, "disagree": 0}, "mean_difference": -0.239, "mean_absolute_difference_as_percent_of_the_mean_size": 18.6, "mean_absolute_difference_in_changes_between_members_as_percent_of_their_mean_size": 7.9}, "PBEsol against r²SCAN+rVV10": {"on_each_member's_sign": {"agree": 3, "disagree": 0}, "on_each_pair's_order": {"agree": 3, "disagree": 0}, "mean_difference": -0.373, "mean_absolute_difference_as_percent_of_the_mean_size": 29.0, "mean_absolute_difference_in_changes_between_members_as_percent_of_their_mean_size": 15.7}, "LDA against r²SCAN+rVV10": {"on_each_member's_sign": {"agree": 3, "disagree": 0}, "on_each_pair's_order": {"agree": 3, "disagree": 0}, "mean_difference": -0.132, "mean_absolute_difference_as_percent_of_the_mean_size": 10.2, "mean_absolute_difference_in_changes_between_members_as_percent_of_their_mean_size": 16.9}, "one-shot HSE06 against r²SCAN+rVV10": {"on_each_member's_sign": {"agree": 3, "disagree": 0}, "on_each_pair's_order": {"agree": 3, "disagree": 0}, "mean_difference": -0.36, "mean_absolute_difference_as_percent_of_the_mean_size": 28.0, "mean_absolute_difference_in_changes_between_members_as_percent_of_their_mean_size": 15.1}}}, {"quantity": "the film's energy over the compound's usual crystal, in meV per cation", "methods_and_checks": ["Single points, in VASP unless another code is named, on r²SCAN+rVV10 structures that the learned potential PET-MAD searched, at 0 K with static nuclei. One-shot HSE06 is HSE06's energy and levels on r²SCAN+rVV10's orbitals, without self-consistency. r²SCAN+rVV10's bare surface energies, as means over Wulff shapes, against 17 measured on oxides, nearly all by calorimetry on powders: 28% off on average (our mark is 25%), and 7 are too large in size; the changes between them are 79% off (mark 50%), and 37 of 49 go the right way. This missed our marks. The measurements disagree too: monoclinic ZrO2 has 3.45 J/m² by its heat of solution (Radha et al., 2009), and 1.93 by that of adsorbing water (Drazin and Castro, 2015). r²SCAN+rVV10's shifts of the outer atoms, against 18 from diffraction on TiO2, Al2O3, MgO and ZnO: 64% off on average (our mark is 40%), and 12 are too large in size; 16 of 18 have the right sign. This missed our marks. A search with twice the effort, from another seed, found a lower form, by over 0.02 J/m², in 0 of 40 bare films that keep their phase. The largest gain was 0.00 J/m², or 0% of their mean surface energy. The records give the forms so found, but a film with no such start may have missed as much."], "members": [{"member": "TiO2", "r²SCAN+rVV10": 173.1, "r²SCAN": 125.1, "PBEsol": 110.0, "LDA": 160.4, "one-shot HSE06": 98.4}, {"member": "SnO2", "r²SCAN+rVV10": 343.8, "r²SCAN": 296.4, "PBEsol": 258.6, "LDA": 304.3, "one-shot HSE06": 276.4}, {"member": "GeO2", "r²SCAN+rVV10": 270.5, "r²SCAN": 221.0, "PBEsol": 191.8, "LDA": 241.7, "one-shot HSE06": 195.4}], "agreement": {"margin": 3.0, "all methods": {"on_each_member's_sign": {"agree": 3, "disagree": 0}, "on_each_pair's_order": {"agree": 3, "disagree": 0}}, "r²SCAN against r²SCAN+rVV10": {"on_each_member's_sign": {"agree": 3, "disagree": 0}, "on_each_pair's_order": {"agree": 3, "disagree": 0}, "mean_difference": -48.3, "mean_absolute_difference_as_percent_of_the_mean_size": 18.4, "mean_absolute_difference_in_changes_between_members_as_percent_of_their_mean_size": 1.2}, "PBEsol against r²SCAN+rVV10": {"on_each_member's_sign": {"agree": 3, "disagree": 0}, "on_each_pair's_order": {"agree": 3, "disagree": 0}, "mean_difference": -75.7, "mean_absolute_difference_as_percent_of_the_mean_size": 28.8, "mean_absolute_difference_in_changes_between_members_as_percent_of_their_mean_size": 12.9}, "LDA against r²SCAN+rVV10": {"on_each_member's_sign": {"agree": 3, "disagree": 0}, "on_each_pair's_order": {"agree": 3, "disagree": 0}, "mean_difference": -27.0, "mean_absolute_difference_as_percent_of_the_mean_size": 10.3, "mean_absolute_difference_in_changes_between_members_as_percent_of_their_mean_size": 15.7}, "one-shot HSE06 against r²SCAN+rVV10": {"on_each_member's_sign": {"agree": 3, "disagree": 0}, "on_each_pair's_order": {"agree": 3, "disagree": 0}, "mean_difference": -72.4, "mean_absolute_difference_as_percent_of_the_mean_size": 27.6, "mean_absolute_difference_in_changes_between_members_as_percent_of_their_mean_size": 4.5}}}, {"quantity": "the film's gap, in eV", "methods_and_checks": ["Single points, in VASP unless another code is named, on r²SCAN+rVV10 structures that the learned potential PET-MAD searched, at 0 K with static nuclei. One-shot HSE06 is HSE06's energy and levels on r²SCAN+rVV10's orbitals, without self-consistency. The crystals' ionisation energies in HSE06, one-shot or self-consistent, against 9 from photoemission on oxides and GaN: 7% off on average (our mark is 10%), and 3 are too large in size; the changes between them are 71% off (mark 50%), and 24 of 27 go the right way. This missed our marks. A search with twice the effort, from another seed, found a lower form, by over 0.02 J/m², in 0 of 40 bare films that keep their phase. The largest gain was 0.00 J/m², or 0% of their mean surface energy. The records give the forms so found, but a film with no such start may have missed as much. One-shot gaps are wider than self-consistent ones by 10% in TiO2, 32% in CeO2, and within 5% of them in our other compounds that had both."], "members": [{"member": "TiO2", "r²SCAN+rVV10": 2.36, "one-shot HSE06": 3.96}, {"member": "SnO2", "r²SCAN+rVV10": 1.35, "one-shot HSE06": 2.4}, {"member": "GeO2", "r²SCAN+rVV10": 2.15, "one-shot HSE06": 3.34}], "agreement": {"margin": 0.05, "one-shot HSE06 against r²SCAN+rVV10": {"on_each_member's_sign": {"agree": 3, "disagree": 0}, "on_each_pair's_order": {"agree": 3, "disagree": 0}, "mean_difference": 1.28, "mean_absolute_difference_as_percent_of_the_mean_size": 65.5, "mean_absolute_difference_in_changes_between_members_as_percent_of_their_mean_size": 54.5}}}, {"quantity": "the crystal's ionisation energy through the film's faces, as their mean, in eV", "methods_and_checks": ["Single points, in VASP unless another code is named, on r²SCAN+rVV10 structures that the learned potential PET-MAD searched, at 0 K with static nuclei. One-shot HSE06 is HSE06's energy and levels on r²SCAN+rVV10's orbitals, without self-consistency. The crystals' ionisation energies in HSE06, one-shot or self-consistent, against 9 from photoemission on oxides and GaN: 7% off on average (our mark is 10%), and 3 are too large in size; the changes between them are 71% off (mark 50%), and 24 of 27 go the right way. This missed our marks. A search with twice the effort, from another seed, found a lower form, by over 0.02 J/m², in 0 of 40 bare films that keep their phase. The largest gain was 0.00 J/m², or 0% of their mean surface energy. The records give the forms so found, but a film with no such start may have missed as much. One-shot gaps are wider than self-consistent ones by 10% in TiO2, 32% in CeO2, and within 5% of them in our other compounds that had both."], "members": [{"member": "TiO2", "r²SCAN+rVV10": 7.46, "one-shot HSE06": 8.14}, {"member": "SnO2", "r²SCAN+rVV10": 8.28, "one-shot HSE06": 9.14}, {"member": "GeO2", "r²SCAN+rVV10": 8.49, "one-shot HSE06": 9.39}], "agreement": {"margin": 0.05, "one-shot HSE06 against r²SCAN+rVV10": {"on_each_member's_sign": {"agree": 3, "disagree": 0}, "on_each_pair's_order": {"agree": 3, "disagree": 0}, "mean_difference": 0.813, "mean_absolute_difference_as_percent_of_the_mean_size": 10.1, "mean_absolute_difference_in_changes_between_members_as_percent_of_their_mean_size": 21.4}}}, {"quantity": "the mean surface stress, in N/m", "methods_and_checks": ["Single points, in VASP unless another code is named, on r²SCAN+rVV10 structures that the learned potential PET-MAD searched, at 0 K with static nuclei. One-shot HSE06 is HSE06's energy and levels on r²SCAN+rVV10's orbitals, without self-consistency. It hasn't been checked against measurements. A search with twice the effort, from another seed, found a lower form, by over 0.02 J/m², in 0 of 40 bare films that keep their phase. The largest gain was 0.00 J/m², or 0% of their mean surface energy. The records give the forms so found, but a film with no such start may have missed as much."], "members": [{"member": "TiO2", "r²SCAN+rVV10": 1.97}, {"member": "SnO2", "r²SCAN+rVV10": 1.12}, {"member": "GeO2", "r²SCAN+rVV10": 1.38}]}]}